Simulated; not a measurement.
{"formula": "LaAg3Sn2", "space_group": "C2/m", "property": "plasma frequency and Fermi velocity", "method": {"name": "r²SCAN", "program": "The DFT code and BoltzTraP2 26.3.1", "known_error": "In our tests on 28 metals, its plasma frequencies missed the measured ones by 13% in the median and were mostly too high, most of all in the magnets Fe and FeSn, at 1.7 and 2.6 times the measured."}, "notes": ["BoltzTraP2 interpolated the bands from 1675 irreducible k-points. The sums over the Fermi surface are at 300 K, without spin–orbit coupling. The plasma frequency is Drude's, unscreened. All electrons are taken to have one mean free path λ, which isn't calculated. Correlations that make electrons heavier are left out."], "values": {"plasma_frequency_eV": 3.6, "rms_fermi_velocity_1e5_m_per_s": 6.38, "resistivity_times_mean_free_path_1e-16_ohm_m2": 25.4, "lowest_plasma_frequency_eV": 2.65, "highest_plasma_frequency_eV": 4.25, "resistivity_times_mean_free_path_along_best_axis_1e-16_ohm_m2": 18.5, "resistivity_times_mean_free_path_along_worst_axis_1e-16_ohm_m2": 43.4}, "structure": {"cell": {"a": 17.45, "b": 4.664, "c": 7.33, "beta": 111.14}, "sites": [["La", "4i", 0.1267, 0, 0.1795], ["Ag", "4i", 0.0684, 0, 0.6829], ["Ag", "4i", 0.3083, 0, 0.09], ["Ag", "4i", 0.365, 0, 0.497], ["Sn", "4i", 0.2285, 0, 0.6876], ["Sn", "4i", 0.4844, 0, 0.186]], "relaxed_in": "r²SCAN", "starting_structure": "a calculated one from the Alexandria database"}, "ground_state": {"method": "r²SCAN", "program": "dft", "energy_above_hull_meV_per_atom": 35, "magnetic_order": "none"}, "notes_on_the_results": {"notes": ["The plasma frequency is 4.25 eV along b, 3.69 at 25° from c and 2.65 at 21° from [101], with a root mean square of 3.60. On their own k-mesh, these sums have 0.28 states per eV and atom at the Fermi level.", "The resistivity times λ is 18.5 × 10⁻¹⁶ Ω m² along b, 24.2 at 25° from [10−1] and 43.4 at 22° from [101], with a harmonic mean of 25.4."]}, "run_times": {"this_property": ["r²SCAN single point with band energies, 8 runs (12 atoms, 200 k-points): from 17 s (bands at 86 k-points) to 60 s (bands at 838 k-points) on 16 vCPUs (AMD EPYC), summing to 4.6 min.", "BoltzTraP2, band interpolation and Boltzmann transport, 4 runs (12 atoms, 6 bands): from 3 s (86 irreducible k-points) to 12 s (1,675 irreducible k-points) on 4 vCPUs (Intel Xeon), summing to 24 s.", "Together these used 75 vCPU-minutes."]}}